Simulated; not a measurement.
{"series": "The resistance of the (102)[010] symmetric tilt boundary in C11b conductors", "what_changes": "the conductor, and with it any crystal structure and the boundary's lowest form, such as which element lies on its plane", "about": "These values are gathered from the members' own records, and the series may have further members that aren't given here. A pair of members is compared in the methods that have both. The methods disagree on it if two put it in opposite orders, each by more than any stated margin, and it's otherwise too close to tell if one is within that margin. Signs are counted likewise. A percentage is null where the mean size is within the margin. Agreement between methods doesn't show that they're right.", "quantities": [{"quantity": "the specific resistance at 300 K, in fΩ m²", "methods_and_checks": [{"for": ["MoSi2 (C11b)"], "about": "Landauer transmission from plane-wave DFT, in r²SCAN, PBEsol and LAK (the meta-GGA of Lebeda, Aschebrock and Kümmel), across one flat, ordered boundary that r²SCAN relaxed from potentials' proposals. The resistance leaves out the perfect crystals' ballistic one. We found no usable measurement of the resistance of a boundary or fault in such a compound. On elemental metals' clean boundaries this method missed its lab check, as in earlier studies, since real polycrystals resisted up to several times as much."}, {"for": ["WSi2 (C11b)"], "about": "Landauer transmission from plane-wave DFT, in r²SCAN, PBEsol, LAK (the meta-GGA of Lebeda, Aschebrock and Kümmel) and PBEsol+SOC (with spin–orbit coupling), across one flat, ordered boundary that r²SCAN relaxed from potentials' proposals. The resistance leaves out the perfect crystals' ballistic one. We found no usable measurement of the resistance of a boundary or fault in such a compound. On elemental metals' clean boundaries this method missed its lab check, as in earlier studies, since real polycrystals resisted up to several times as much."}], "members": [{"member": "MoSi2 (C11b)", "note": "Few or none of the search's random starts led straight to this form, so a lower one may well exist. In r²SCAN, PBEsol and LAK: a crystal has few channels. In the transmission's longer slab r²SCAN leaves a force of 0.11 eV/Å on a relaxed atom.", "r²SCAN": 13.7, "PBEsol": 12.8, "LAK": 14.9}, {"member": "WSi2 (C11b)", "note": "Few or none of the search's random starts led straight to this form, so a lower one may well exist. In r²SCAN, PBEsol, LAK and PBEsol+SOC: a crystal has few channels. In the transmission's longer slab r²SCAN leaves a force of 0.13 eV/Å on a relaxed atom.", "r²SCAN": 9.64, "PBEsol": 9.03, "LAK": 9.81, "PBEsol+SOC": 8.49}], "agreement": {"margin": 0.02, "all methods": {"on_each_member's_sign": {"agree": 2, "disagree": 0}, "on_each_pair's_order": {"agree": 1, "disagree": 0}}, "PBEsol against r²SCAN": {"on_each_member's_sign": {"agree": 2, "disagree": 0}, "on_each_pair's_order": {"agree": 1, "disagree": 0}, "mean_difference": -0.755, "mean_absolute_difference_as_percent_of_the_mean_size": 6.5, "mean_absolute_difference_in_changes_between_members_as_percent_of_their_mean_size": 7.1}, "LAK against r²SCAN": {"on_each_member's_sign": {"agree": 2, "disagree": 0}, "on_each_pair's_order": {"agree": 1, "disagree": 0}, "mean_difference": 0.685, "mean_absolute_difference_as_percent_of_the_mean_size": 5.9, "mean_absolute_difference_in_changes_between_members_as_percent_of_their_mean_size": 25.4}}}]}